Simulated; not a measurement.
{"formula": "Pa(SeO3)2F", "space_group": "C2/c", "property": "band gap", "method": {"name": "HSE06, without phonons or spin–orbit coupling, but for the values that name the coupling", "program": "dft", "known_error": "In our three tests on gaps that end in an empty f level, HSE06 without spin–orbit coupling lay 0 to 1.1 eV above the measured optical gap."}, "notes": ["The change that spin–orbit coupling makes to the gap is from HSE06 made self-consistent with it.", "Coordinates of k are in the reciprocal axes of the conventional cell.", "The remaining notes are on the crystal's structure and ground state.", "Few compounds of Pa have been made, so a missing competing phase is likelier than usual."], "values": {"band_gap_eV": 4.37, "gap_type": "indirect", "valence_top_at": "zone-boundary point k = (0.5, 0.5, −0.5)", "conduction_bottom_at": "Γ", "least_direct_gap_eV": 4.41, "least_direct_gap_at": "zone-boundary point k = (0.5, 0.5, −0.5)", "band_gap_with_spin_orbit_eV": 4.2, "least_direct_gap_with_spin_orbit_eV": 4.25}, "structure": {"cell": {"a": 11.95, "b": 7.071, "c": 8.765, "beta": 117.87}, "sites": [["Pa", "4e", 0, 0.2356, 0.25], ["Se", "8f", 0.1823, 0.3043, 0.7398], ["O", "8f", 0.0923, 0.2429, 0.5251], ["O", "8f", 0.1142, 0.4851, 0.2406], ["O", "8f", 0.1861, 0.1171, 0.2649], ["F", "4e", 0, 0.9342, 0.25]], "relaxed_in": "r²SCAN", "starting_structure": "a calculated one from the Alexandria database"}, "ground_state": {"method": "r²SCAN", "program": "dft", "energy_above_hull_meV_per_atom": 0, "band_gap_eV": 3.06, "band_gap_with_spin_orbit_eV": 2.88, "magnetic_order": "none"}, "run_times": {"this_property": ["HSE06 single point with band energies, 2 runs (20 atoms): 69 s (16 k-points, bands at 2 k-points) and 89 s (18 k-points, bands at 4 k-points) on 16 vCPUs.", "HSE06+SOC single point with band energies (20 atoms, 16 k-points, bands at 2 k-points): 5.8 min on 32 vCPUs (Intel Xeon).", "Together these used 3.8 vCPU-hours."]}}